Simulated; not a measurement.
{"formula": "Ti2Ni9Zn", "space_group": "P4/mmm", "property": "magnetic ground state among collinear orders", "method": {"name": "r²SCAN", "program": "dft", "known_error": "On metals of V to Ni other than oxides and halides in our tests, it told rightly whether a magnet has a net moment or is an antiferromagnet in 82 of 96, made strong magnets' net moments 14% too large on average, and gave moments to 13 of 22 that have no magnetic order. Its competing phases and elements may have used any of our builds. Put on one zero, their energies agreed within 0.13 meV per atom in nine of ten, but about one magnetic run in fifty ended in another state."}, "notes": ["The moments are spins alone, and a site's is that within a sphere whose radius is about 0.4 of its atom's shortest bond.", "A label such as Ni1 counts that element's sites, in the structure's order.", "Moments that are too large can reverse the polarisation's sign, as they do in iron.", "In our tests r²SCAN made most magnetic metals' net moments too large, a few by over half. A weak moment can be several times too large, and even a large one may not be real."], "caution": "Some of these results are doubtful; see the notes after them.", "values": {"magnetic_order": "ferromagnetic", "kind_of_order_is_decided_in_this_method": false, "net_moment_μB_per_formula_unit": 1.34, "magnetisation_T": 0.12, "site_moments_μB": {"Ti": -0.09, "Ni1": 0.5, "Ni2": 0.05, "Ni3": 0.08, "Ni4": 0.27}, "spin_polarisation_at_fermi_level_percent": -73, "list_of_orders": [{"order": "parallel spins", "energy_meV_per_magnetic_atom": 0}, {"order": "spins opposed in none of the Ni1–Ni1 pairs at 3.56 Å and 1/5 of the Ni4–Ni4 pairs at 7.13 Å", "energy_meV_per_magnetic_atom": 1.0}, {"order": "spins opposed in half of the Ni1–Ni1 pairs at 3.56 Å (0.3 μB on only 1/5 of the Ni)", "energy_meV_per_magnetic_atom": 19.3}]}, "structure": {"cell": {"a": 3.564, "c": 10.631}, "sites": [["Ti", "2g", 0, 0, 0.329], ["Ni", "1c", 0.5, 0.5, 0], ["Ni", "2e", 0, 0.5, 0.5], ["Ni", "2h", 0.5, 0.5, 0.3326], ["Ni", "4i", 0, 0.5, 0.1644], ["Zn", "1a", 0, 0, 0]], "relaxed_in": "r²SCAN", "starting_structure": "a calculated one from the Alexandria database"}, "ground_state": {"method": "r²SCAN", "program": "dft", "energy_above_hull_meV_per_atom": 0}, "notes_on_the_results": {"notes": ["By their coarse meshes of k-points, the list's energies can be several meV off.", "The polarisation is averaged over about 0.1 eV, and is negative since it favours the minority spin.", "The magnetic order is undecided, since the lowest states are too close to rank with confidence. One of them has opposed spins and no net moment, and the values are for another.", "This is the lowest state found from 16 collinear starts. The list's distances and energies, per magnetic atom, are from rougher runs with fewer k-points, on the structure relaxed from parallel spins. With the full k-points, and relaxed only where that promised a gain, the best other state lies 1.1 meV per magnetic atom higher. The list leaves out further states, from +21 up. The atoms that count as magnetic here are 5/9 of the Ni."]}}